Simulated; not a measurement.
{"fragment": "SiH2I", "formula": "SiH2I", "covered_by": "F*, 12 in the cell, or 12.3 a nm²", "face": "CsCl-type RuSi(110)", "about": "Part of a network of reactions for the thermal atomic layer deposition of RuSi on itself. The slab was cut from the crystal at rev-vdW-DF2's lattice (a = 2.931 Å), and is 6.3 Å thick, with its lowest 50% of atoms held and Ru and Si outermost. In rev-vdW-DF2 it had the lowest surface energy of 8 endings of 5 low-index faces that aren't polar, each in its smallest cell, at chemical potentials midway between those of the film's equilibria with its two neighbouring solids. In rev-vdW-DF2's tests of this slab with Cl, CO and an adatom, a finer k-mesh than the energies' moved an energy of adsorption by up to 0.03 eV (1.5%), a wider cell (where the site was the same) by 0.02 eV (1.1%), and more held layers by 0.04 eV (2.2%), where the percentages are of those energies' mean size. The film is taken to be this form of the crystal, though it may grow in another, or be amorphous.", "method": "Plane-wave PAW DFT in our DFT code. rev-vdW-DF2 made the structures and vibrations, from starts that learned potentials proposed, and r²SCAN+rVV10, optB88-vdW and RPBE are single points on those structures. optB88-vdW is close kin to rev-vdW-DF2, so their agreement shows little. RPBE has no dispersion, so it binds large fragments too weakly, to the slab and to each other. A star marks what is adsorbed. Energies are electronic, with no zero-point energy unless they say so. PET-MAD ran with D3 dispersion. The slab is Ru32Si32, with its lowest 32 atoms held, in a cell of 0.97 nm² by 22.5 Å, with a dipole correction. Its k-mesh is 2×2 shifted for structures and 3×3 for energies, which are extrapolated from a Gaussian smearing of 0.2 eV. Each energy had a search for lower electronic states. rev-vdW-DF2's also tested for a magnet, and the other methods have spin only where it found one. In a bond or a structure the slab's atoms are marked (s) and the layer's (l), and z is from the slab's highest atom under the layer alone. Atoms count as bonded within 1.22 times the sum of their covalent radii plus 0.1 Å, and hollows of different stacking aren't told apart. Wavenumbers are with the slab held still, so by the reduced mass the stretch of a bond to one of its atoms is too low, by up to about half where that atom is much the lighter. The layer is held still too, so the stretch of a heavy atom's bond to one of its light atoms can be several times too low. The layer's copies are spectators, and whatever the equation names is added to them. Every structure has that same count, which stay whole on the slab but are arranged anew, and its energy is taken against the layer alone, as its own search arranged it, which needn't be the lowest way. What is added can squeeze the spectators into the rest of a small cell, which can cost more than on a wide face at this coverage. Only a metal atom that is added, bare or in a complex, may bond to spectators, and not if one of its ligands is their like. Any other bond to one counts as another species, and so as another step. Whether such a layer would form, or last at a process's temperature, isn't tested here.", "the_layer_alone_in_rev-vdW-DF2": {"copies_by_their_bonds": {"F to 1 Si": 10, "F to 1 Ru and 1 Si": 2}, "it_rebuilds_the_face": "It moves atoms of the slab by up to about 1.7 Å."}, "known_errors": ["Against 9 binding energies of H, O and small molecules on Ru, Rh and Ir, derived from measurements, the mean absolute error was 0.33 eV (29% of the mean size) in rev-vdW-DF2, 0.49 (43%) in r²SCAN+rVV10, 0.33 (29%) in optB88-vdW and 0.29 (25%) in RPBE. In rev-vdW-DF2, all of them were too strong. RPBE's error is mostly that of NH₃ and two alkanes, which it binds too weakly or not at all. In rev-vdW-DF2, 7 differences between them of over 0.2 eV (0.61 on average) were 25% off, and 100% had the right sign. So rev-vdW-DF2 missed our pass mark (0.2 eV and 25%, with differences under 50% off and 85% right in sign). Trends between faces are barely tested. No measured case had a halogen, a precursor or a large ligand, or was on Mo or a compound.", "That check is of clean faces. Among spectators only two values were checked, water's binding among O on Ru and CO's barrier to burning among O on Rh (with 0.44 of a layer, against the measured 0.5), and the mean absolute error was 0.18 eV (20% of the mean size) in rev-vdW-DF2, 0.33 (37%) in r²SCAN+rVV10, 0.18 (21%) in optB88-vdW and 0.27 (30%) in RPBE. These are too few for a pass.", "A lower arrangement may exist. A fragment that is no step's reactant has seldom had such a start.", "Of 161 random states and tops on covered faces, a search twice as long from another seed found one lower by over 0.1 eV for 29 (18%), by 1.12 eV at most, and only a higher one for 25. It found one for 1 of the 2 that had none.", "In 14 random cases with no spin in the narrower cells, VASP's r²SCAN+rVV10 gave the saddles' heights over their two ends within 0.008 eV of this program's on average (1.0% of their mean size), and 0.04 eV at worst."], "search": "The learned potential PET-MAD relaxed 128 starts, and then 96 changes to the lowest. Some were set aside, as a spectator rose out of contact with the slab (29 starts); it bonded to a spectator (22 starts); one of the slab's atoms left its site (13 starts); it broke up (8 starts). Another learned potential relaxed the lowest again. DFT relaxed 5 of the proposed structures.", "reaction": "SiH4(g) + HI(g) → SiH2I* + 1.5 H2(g)", "its_energy_eV": {"covered": {"rev-vdW-DF2": -2.22, "r²SCAN+rVV10": -2.56, "optB88-vdW": -2.0, "RPBE": -0.78, "range": "1.78 eV, 94% of their mean size (0.56 eV without RPBE)", "signs": "agree"}, "clean": {"rev-vdW-DF2": -2.31, "r²SCAN+rVV10": -2.42, "optB88-vdW": -2.26, "RPBE": -1.42}}, "rise_from_the_clean_face_eV": {"rev-vdW-DF2": 0.09, "r²SCAN+rVV10": -0.14, "optB88-vdW": 0.26, "RPBE": 0.64, "range": "0.78 eV, 276% of their mean size (0.40 eV without RPBE)", "signs": "differ"}, "in_rev-vdW-DF2": {"bonded": "Si to 2 Ru and 1 Si; H to 1 Ru; I to 2 Ru and 1 Si", "bonded_on_the_clean_face": "Si to 1 Ru; I to 1 Ru", "bonds_to_the_slab_Å": {"Si1–Ru(s)": [2.33, 2.45], "Si1–Si(s)": [2.6], "H3–Ru(s)": [1.64], "I4–Ru(s)": [2.92, 2.96], "I4–Si(s)": [2.95]}, "own_bonds_Å": {"Si1–H2": 1.48, "Si1–H3": 1.9, "Si1–I4": 2.71}, "bader_charge_e": 0.51, "bader_charges_e": {"Si1": 1.4, "H2": -0.56, "H3": -0.22, "I4": -0.11}, "work_function_eV": {"the_layer_alone": 6.82, "with_it": 5.99}, "wavenumbers_cm-1": "65 84 111 222 269 339 543 608 677 719 1892 2217", "to_the_nearest_spectators_Å": ["H3–F(l) 2.76", "I4–F(l) 2.88", "Si1–F(l) 2.97"], "structure_Å": "Si1 0.00 0.00 0.52; H2 -0.35 0.12 1.95; H3 -0.99 -1.60 0.28; I4 2.10 -1.65 0.99; Si(s) 1.06 -0.92 -1.67; Ru(s) 0.24 1.41 -1.32; Ru(s) -1.43 -1.02 -1.19; Ru(s) 3.43 -0.86 -1.49; Ru(s) 1.73 -3.21 -1.50; F(l) -3.53 -2.54 0.84; F(l) 4.31 -3.35 0.25; F(l) -0.78 2.53 1.87"}, "doubts": ["Some of these results are doubtful; see the notes after them."], "notes_on_the_results": {"doubts": ["SiH2I*, with the layer, moves an atom of the slab by about 2.1 Å, so it doesn't simply lie on the face as that was cut.", "In rev-vdW-DF2 1 of 5 starts of SiH2I* didn't stay as they were. The lowest of those moved an atom of the surface by 2.3 Å, 0.36 eV above the given state."]}, "run_times": ["a search for a fragment's layers with the learned potential PET-MAD (84 atoms): 1,757 s on 16 vCPUs (AMD EPYC).", "anneals by molecular dynamics, and relaxations with a learned potential, and not DFT (76 atoms): 115 s on one shared H100.", "relaxations with a learned potential, and not DFT, 2 runs (76 to 80 atoms): 1 to 3 s each on one shared H100.", "rev-vdW-DF2 relaxation of a slab in our DFT code, 10 runs (76 to 80 atoms): 42 to 122 s each on 16 vCPUs (AMD EPYC).", "rev-vdW-DF2 single point on a slab in our DFT code, with a search for lower electronic states, 5 runs (76 to 80 atoms): 15 to 317 s each on 16 vCPUs (AMD EPYC, Intel Xeon).", "a search for a fragment's poses with the learned potential PET-MAD (68 atoms): 140 s on 16 vCPUs (AMD EPYC).", "a search for a fragment's poses among spectators with the learned potential PET-MAD (80 atoms): 827 s on 16 vCPUs (AMD EPYC).", "r²SCAN+rVV10 single point on a slab in our DFT code, with a search for lower electronic states, 3 runs (76 to 80 atoms): 138 to 237 s each on 16 vCPUs (AMD EPYC, Intel Xeon).", "optB88-vdW single point on a slab in our DFT code, with a search for lower electronic states, 3 runs (76 to 80 atoms): 30 to 39 s each on 16 vCPUs (AMD EPYC).", "RPBE single point on a slab in our DFT code, with a search for lower electronic states, 3 runs (76 to 80 atoms): 33 to 70 s each on 16 vCPUs (AMD EPYC, Intel Xeon).", "rev-vdW-DF2 force constants of an adsorbate by finite differences in our DFT code (80 atoms): 254 s on 16 vCPUs (AMD EPYC)."]}